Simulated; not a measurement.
{"formula": "TiS2", "space_group": "P6_3mc", "property": "spin–orbit splittings at the band edges", "method": {"name": "r²SCAN with spin–orbit coupling", "program": "dft", "known_error": "In our tests on 11 semiconductors with no atom heavier than tellurium, r²SCAN's split-off energies were typically 5% under the measured ones (in Carrier and Wei, arXiv:cond-mat/0403409), while its gaps are usually too narrow, and its spin splittings have had only one test against measurement (Sakano et al., arXiv:1205.3005)."}, "notes": ["The bands, and so the gap, were made self-consistent with spin–orbit coupling, with no atom moved."], "caution": "The crystal's structure or ground state is in some doubt; see the notes after the results.", "values": {"r²SCAN_gap_without_the_coupling_eV": 0.24, "r²SCAN_gap_with_the_coupling_eV": 0.2, "valence_top_at": "Γ", "conduction_bottom_at": "M", "valence_spin_splitting_meV": 0, "valence_spin_splitting_coefficient_α_eV_Å": "under 0.05", "conduction_spin_splitting_meV": 0, "conduction_spin_splitting_coefficient_α_eV_Å": "under 0.05"}, "measured": ["Measured on TiS2 (P-3m1): band gap 0.2 eV (approximate, degenerate semiconductor).", "Measured on TiS2 (CdI2 type, P-3m1): band gap 0.3 eV (single crystal).", "Measured on TiS2 (1T, P-3m1): band gap 0.17 eV."], "structure": {"cell": {"a": 3.411, "c": 11.697}, "sites": [["Ti", "2b", "1/3", "2/3", 0], ["S", "2a", 0, 0, 0.1205], ["S", "2b", "1/3", "2/3", 0.3801]], "relaxed_in": "r²SCAN+rVV10", "starting_structure": "a calculated one from the Open Quantum Materials Database"}, "ground_state": {"method": "r²SCAN+rVV10", "program": "dft", "energy_above_hull_meV_per_atom": 6, "magnetic_order": "none"}, "notes_on_the_results": {"notes": ["Without the coupling, neither edge is a threefold level that lies clear of the other bands, so no split-off energy is given.", "Spins at the valence edge: the band's two branches lie within 1 meV of each other. Near Γ they have no splitting that is linear in k, or one with a coefficient under 0.05 eV Å.", "Spins at the conduction edge: the band's two branches lie within 1 meV of each other. Near M they have no splitting that is linear in k, or one with a coefficient under 0.05 eV Å. The fit gives about 0.009, which is too small to be resolved here.", "The remaining notes are on the crystal's structure and ground state.", "The crystal lies 6 meV per atom above another structure of this formula, one from the Materials Project in space group P-3m1.", "In r²SCAN+rVV10, a gap as narrow as this crystal's is often half the real one, or less."]}, "run_times": {"this_property": ["r²SCAN single point, 2 runs (6 atoms): 6 s (98 k-points) and 10 s (484 k-points) on 4 vCPUs (AMD EPYC).", "r²SCAN single point with band energies, 2 runs (6 atoms, 243 k-points): 7 s (bands at 16 k-points) and 13 s (bands at 109 k-points) on 4 vCPUs (AMD EPYC).", "r²SCAN+SOC single point with band energies (6 atoms, 192 k-points, with a search for the band edges over many further k-points): 9 s on 16 vCPUs (AMD EPYC).", "Together these used 4.8 vCPU-minutes."]}}